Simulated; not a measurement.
{"formula": "Mn4Al11", "space_group": "P-1", "property": "orbital make-up of the electronic states", "method": {"name": "r²SCAN, with Löwdin's projections of the states", "program": "our DFT code", "known_error": "In our tests on 61 crystals, our DFT code and VASP agreed within 0.05 eV on a centre and 1 point on a share nine times in ten, but another choice of orbitals often changes a share by 10 to 60% of itself, and typically moves a centre by 0.1 eV, or by 0.3 for an early metal's d and 0.7 for a metal's p."}, "notes": ["Our DFT code projects the states on free atoms' orbitals, made orthogonal by Löwdin's method, and our own script averages over energy, so counts and shares are approximate.", "A shell's centre is the mean energy of the middle 80% of its filled states, over all its element's atoms, and its marks are the means around their 10% and 90% points. Its count includes its share of the bonds, so a formally empty shell has one too.", "Energies are from the Fermi level, and states are counted down to −12 eV, or −17 for Al 3p. A shell may have gaps between its marks, so its centre is a mean and needn't be a level. Weight in a distant band can pull a mark far out, and the centre too.", "Densities of states are of both spins, and are converged to about 5%, except beside narrow peaks and in dips. Those at the Fermi level are averaged over about 0.1 eV, so beside a steep edge they take in its tail.", "The rest of the states lies in shells that aren't named, such as most elements' outer s, or in no orbital, as between the atoms. Most metals' empty p shells aren't projected on, so their neighbours' counts and shares take in part of that weight.", "The remaining notes are on the crystal's structure and ground state.", "r²SCAN can give a metal moments that are too large, or that the real one lacks, and can choose the wrong order."], "values": {"filled_shells": {"Mn 3d": {"electrons_per_atom": 6.0, "centre_eV": -2.09, "lower_mark_eV": -4.0, "upper_mark_eV": -0.6}, "Al 3p": {"electrons_per_atom": 2.2, "centre_eV": -4.16, "lower_mark_eV": -8.4, "upper_mark_eV": -1.1}}, "states_at_the_fermi_level_per_eV_per_atom": 0.3, "mean_states_per_eV_per_atom_in_ranges_from_the_fermi_level": {"−1.5 to 0 eV": 0.54, "−0.3 to 0 eV": 0.36, "0 to 0.3 eV": 0.28, "0 to 1.5 eV": 0.41}, "shares_at_the_fermi_level_percent": {"Mn 3d": 61, "Al 3p": 28, "the rest": 11}, "states_at_the_fermi_level_per_eV_per_atom_of_its_element": {"Mn 3d": 0.69, "Al 3p": 0.11}}, "structure": {"cell": {"a": 5.006, "b": 5.099, "c": 8.804, "alpha": 74.71, "beta": 87.98, "gamma": 79.9}, "sites": [["Mn", "2i", 0.3235, 0.8636, 0.5968], ["Mn", "2i", 0.3372, 0.6108, 0.1287], ["Al", "1a", 0, 0, 0], ["Al", "2i", 0.0659, 0.8442, 0.3179], ["Al", "2i", 0.154, 0.541, 0.8735], ["Al", "2i", 0.1602, 0.3003, 0.3778], ["Al", "2i", 0.4142, 0.3419, 0.6314], ["Al", "2i", 0.4764, 0.1054, 0.1274]], "relaxed_in": "r²SCAN", "starting_structure": "a measured one from the Crystallography Open Database"}, "ground_state": {"method": "r²SCAN", "program": "our DFT code", "energy_above_hull_meV_per_atom": 9, "magnetic_order": "ferrimagnetic"}, "notes_on_the_results": {"notes": ["Within 1.5 eV of the Fermi level the density of states, per eV and atom and averaged over about 0.1 eV, is highest (0.80) at the lower end of that range. Within 1.5 eV of the Fermi level it is lowest (0.27) at +0.15 eV."]}, "run_times": {"this_property": ["Our DFT code, r²SCAN single point with density of states (15 atoms, 280 k-points, 1,456-point k-mesh for the density of states, spin-polarised): 2.9 min on 16 vCPUs (AMD EPYC)."]}}